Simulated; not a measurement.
{"formula": "CaHI2", "space_group": "C2/m", "property": "orbital make-up of the electronic states", "method": {"name": "r²SCAN+rVV10, with Löwdin's projections of the states", "program": "our DFT code", "known_error": "In our tests on 61 crystals, our DFT code and VASP agreed within 0.05 eV on a centre and 1 point on a share nine times in ten, but another choice of orbitals often changes a share by 10 to 60% of itself, and typically moves a centre by 0.1 eV, or by 0.3 for an early metal's d and 0.7 for a metal's p."}, "notes": ["Our DFT code projects the states on free atoms' orbitals, made orthogonal by Löwdin's method, and our own script averages over energy, so counts and shares are approximate.", "A shell's centre is the mean energy of the middle 80% of its filled states, over all its element's atoms, and its marks are the means around their 10% and 90% points. Its count includes its share of the bonds, so a formally empty shell has one too.", "Energies are from the valence-band top, and states are counted down to −12 eV, or −17 for I 5p. A shell may have gaps between its marks, so its centre is a mean and needn't be a level. Weight in a distant band can pull a mark far out, and the centre too.", "The shares of the highest filled and the lowest empty state are means over any states that are degenerate with them. Those within 0.3 eV can differ, since a flatter band nearby can outweigh that state.", "The rest of the states lies in shells that aren't named, such as most elements' outer s, or in no orbital, as between the atoms. Most metals' empty p shells aren't projected on, so their neighbours' counts and shares take in part of that weight.", "The empty d shell of Ca is projected on for the shares, and not for the counts.", "The d shell of Ca is wide enough to take in part of the neighbours' states, so its weight in the filled states can be too high.", "These states are calculated without spin–orbit coupling, which would split I 5p.", "The remaining notes are on the crystal's structure and ground state.", "The gap of a halide in r²SCAN+rVV10 is typically 25 to 35% too narrow, by our tests.", "With spin–orbit coupling a gap in r²SCAN+rVV10 is usually too narrow, so it needn't be nearer the real one than the gap without."], "caution": "The crystal's structure or ground state is in some doubt; see the notes after the results.", "structure": {"cell": {"a": 16.951, "b": 4.508, "c": 7.828, "beta": 116.6}, "sites": [["Ca", "4i", 0.2448, 1, 0.2453], ["H", "4i", 0.0011, 1, 0.9537], ["I", "4i", 0.1361, 1, 0.7973], ["I", "4i", 0.3665, 1, 0.6868]], "relaxed_in": "r²SCAN+rVV10", "starting_structure": "a calculated one from the Alexandria database"}, "values": {"filled_shells": {"H 1s": {"electrons_per_atom": 1.0, "centre_eV": -4.4, "lower_mark_eV": -4.4, "upper_mark_eV": -3.0}, "I 5p": {"electrons_per_atom": 5.7, "centre_eV": -0.99, "lower_mark_eV": -1.9, "upper_mark_eV": -0.3}}, "shares_within_0.3_eV_of_the_valence_band_top_percent": {"I 5p": 97, "Ca 3d": 2, "the rest": 1}, "shares_within_0.3_eV_of_the_conduction_band_bottom_percent": {"Ca 3d": 83, "I 5p": 4, "the rest": 13}, "shares_of_the_highest_filled_state_percent": {"I 5p": 99}, "shares_of_the_lowest_empty_state_percent": {"Ca 3d": 83, "I 5p": 4, "the rest": 13}}, "ground_state": {"method": "r²SCAN+rVV10", "program": "our DFT code", "energy_above_hull_meV_per_atom": 20, "magnetic_order": "none"}, "notes_on_the_results": {"notes": ["The remaining notes are on the crystal's structure and ground state.", "The crystal's relaxation moved far from the starting structure.", "The crystal's relaxation began in space group P-1 with 8 atoms in the primitive cell, and ended within 0.03 Å of the higher symmetry of space group C2/m."]}, "run_times": {"this_property": ["Our DFT code, r²SCAN+rVV10 single point with density of states, 2 runs (8 atoms, 96 k-points, 832-point k-mesh for the density of states): 48 to 60 s each on 16 vCPUs (Intel Xeon).", "Of these, the runs added for the analysis of the shells (methods run: r²SCAN+rVV10) used 16 vCPU-minutes.", "Of these, the runs added for the analysis of the band edges (methods run: r²SCAN+rVV10) used 13 vCPU-minutes.", "A calculation may also rest on runs that weren't added for it."]}}